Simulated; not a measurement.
{"formula": "RbTl2TaCl8", "space_group": "P2/m", "property": "band gap", "method": {"name": "HSE06, without phonons or spin–orbit coupling, but for the values that name the coupling", "program": "dft", "known_error": "We have no test on such crystals, and in our tests on other compounds of early transition metals HSE06 was usually wider than the measured gap, mostly an edge of absorption, by 0.4 to 1.0 eV."}, "notes": ["The change that spin–orbit coupling makes to the gap is from HSE06 made self-consistent with it.", "In our tests on five halides of Tl or Pb, HSE06's gap with the coupling was 0.4 to 1.0 eV narrower than the measured one.", "Coordinates of k are in the reciprocal axes of the conventional cell."], "caution": "The crystal's structure or ground state is in some doubt; see the notes after the results.", "structure": {"cell": {"a": 5.801, "b": 9.441, "c": 7.208, "beta": 109.33}, "sites": [["Rb", "1a", 0, 0, 0], ["Tl", "2l", 0.5, 0.2304, 0.5], ["Ta", "1b", 0, 0.5, 0], ["Cl", "2m", 0.4048, 0, 0.7296], ["Cl", "2n", 0.4114, 0.5, 0.1935], ["Cl", "4o", 0.0698, 0.321, 0.7934]], "relaxed_in": "r²SCAN+rVV10", "starting_structure": "a calculated one from the Alexandria database"}, "values": {"band_gap_eV": 2.28, "gap_type": "indirect", "valence_top_at": "zone-boundary point k = (0, 0.5, 0.5)", "conduction_bottom_at": "zone-boundary point k = (0.5, 0.5, −0.5)", "least_direct_gap_eV": 2.33, "least_direct_gap_at": "zone-boundary point k = (0.5, 0, −0.5)", "band_gap_with_spin_orbit_eV": 2.25, "least_direct_gap_with_spin_orbit_eV": 2.29}, "ground_state": {"method": "r²SCAN+rVV10", "program": "dft", "energy_above_hull_meV_per_atom": 80, "band_gap_eV": 1.71, "band_gap_with_spin_orbit_eV": 1.68, "magnetic_order": "none"}, "notes_on_the_results": {"notes": ["The remaining notes are on the crystal's structure and ground state.", "The crystal's strongest bonds, judged by their lengths, formed layers before its relaxation, and now form a three-dimensional network."]}, "run_times": {"this_property": ["HSE06 single point with band energies, 2 runs (12 atoms): 5 s (12 k-points, bands at 3 k-points) and 27 s (24 k-points, bands at 5 k-points) on 16 vCPUs.", "HSE06+SOC single point with band energies (12 atoms, 12 k-points, bands at 3 k-points): 1.9 min on 16 vCPUs (Intel Xeon).", "Together these used 40 vCPU-minutes."]}}